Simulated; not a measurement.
{"formula": "Y4N2S3", "space_group": "Pnnm", "property": "point defect", "of": {"defect": "Mg on Y's site", "site": ["Y", "4g", 0.213, 0.4366, 0]}, "method": {"name": "r²SCAN supercell at one k-point, searched from several starting structures in PBEsol, corrected for its size, and set against HSE06's band edges", "program": "VASP 6.6.1, with our DFT code for the band edges and the permittivity, and pydefect 0.10.1 for the correction", "known_error": "Twenty-four acceptors' levels were 0.26 eV from measured ones on average, and mostly too deep; formation energies were 0.5 eV off for Schottky and Frenkel pairs, nearly all in halides, and a like calculation of neutral oxygen vacancies was 0.8 eV off."}, "notes": ["N₂ is taken as no richer than at 1000 K and 1 bar, and all else is at 0 K.", "Each charge's spin was chosen at a k-point that splits degenerate levels, and in PBEsol unless another came close there, so a higher one may be the true one. This Mg has no valence electron left to give once the defect's charge is −1, so at +1 the further holes are on the host's atoms. Only the nearest neighbours are listed, so longer bonds may be left out.", "The remaining notes are on the crystal's structure and ground state.", "The gap in r²SCAN is typically 20 to 30% too narrow, by our tests."], "caution": "Some of these results are doubtful; see the notes after them.", "structure": {"cell": {"a": 6.567, "b": 14.654, "c": 3.807}, "sites": [["Y", "4g", 0.213, 0.4366, 0], ["Y", "4g", 0.2849, 0.1552, 0], ["N", "4g", 0.1231, 0.5835, 0], ["S", "2a", 0, 0, 0], ["S", "4g", 0.2974, 0.7972, 0]], "relaxed_in": "r²SCAN", "starting_structure": "a calculated one from the Materials Project"}, "values": {"host_band_gap_eV": 2.13, "stable_charges": [2, 1, -1], "further_charges_may_be_stable": true, "transition_levels": [{"charges": "+2/+1", "above_valence_band_eV": 0.97, "below_conduction_band_eV": 1.16}, {"charges": "+1/-1", "above_valence_band_eV": 0.97, "below_conduction_band_eV": 1.16}], "formation_energy_with_fermi_level_at_valence_band_top_eV": {"+2": 0.07, "+1": 1.04, "0": 2.22, "-1": 2.97}, "formation_energy_with_fermi_level_in_mid_gap_eV": 1.91, "growth_for_these_energies": {"favours_the_defect": "most", "chemical_potentials_from_elements_at_0_K_eV": {"Mg": -1.24, "Y": -2.89}, "in_equilibrium_with": ["the phases into which the crystal would decompose, in its place", "N₂ gas at 1000 K and 1 bar", "solid Y₃NS₃ (structure by analogy)", "solid MgS from the Materials Project"]}, "unpaired_electrons": {"+2": 1, "+1": 0, "-1": 0}, "capture_of_a_carrier": {"charge_before": 0, "captures": "electron", "zero_phonon_line_eV": 1.37, "relaxation_energy_eV": 0.64, "mean_phonon_energy_meV": 45, "huang_rhys_factor": 14.1, "classical_barrier_to_nonradiative_capture_eV": 0.21, "emission_peak_if_radiative_eV": 0.73, "emission_width_at_300_K_eV": 0.48}}, "ground_state": {"method": "r²SCAN", "program": "our DFT code", "energy_above_hull_meV_per_atom": 42, "magnetic_order": "none"}, "notes_on_the_results": {"notes": ["Charges from +3 to −1 were calculated, in a supercell of 72 atoms whose images lie 10.1 Å apart. There, at one mean-value k-point, away from Γ, VASP relaxed 19 defect structures with PBEsol, and then, with r²SCAN, the best at each charge that the defect held. A relaxation stops, often at its first step in the second functional, once it is predicted to gain under 4 meV more in the first or 8 meV in the second, and that gain is counted. One that runs out of steps may have up to 50 meV left. The size correction (after Kumagai and Oba) uses a static permittivity of 14.9 to 16.5 by axis. Of two sites it is on the one that is lowest at a charge of −1, by 0.07 eV in PBEsol. Its other charges were started only there, and on another site its levels may differ.", "Aligned by the mean electrostatic potential, HSE06's valence-band top lies 0.49 eV below r²SCAN's, and its conduction-band bottom 0.13 eV above r²SCAN's, whose gap is 1.51 eV with the supercell's settings. Unless it is said below, a deep level stays put while those edges move, so its depth changes by that edge's shift.", "The level (+1/−1) takes more than one electron at once (negative U), and there the charge 0 lies 0.21 eV higher.", "At a charge of −1, it has 2 N at 2.10 Å and 4 S at 2.81 to 2.93 Å, where Y had 2 N at 2.23 Å and 4 S at 2.79 to 2.84 Å. At a charge of +1, it has 2 N at 2.12 to 2.17 Å and 4 S at 2.55 to 2.75 Å, where Y had 2 N at 2.23 Å and 4 S at 2.79 to 2.84 Å, and lies 0.3 Å off the site, and one N atom has moved 1.5 Å off its site, and two N have formed a bond of 1.48 Å. At a charge of +2, with one unpaired electron and 78% of the atoms' spin on two N, it has 2 N at 2.14 to 2.17 Å and 4 S at 2.55 to 2.68 Å, where Y had 2 N at 2.23 Å and 4 S at 2.79 to 2.84 Å, and lies 0.4 Å off the site, and 2 N atoms have moved 0.9 to 1.0 Å off their sites, and two N have formed a bond of 1.38 Å. At a charge of +3, with two unpaired electrons and 79% of the atoms' spin on two N, it has 2 N at 2.24 to 2.29 Å and 4 S at 2.54 to 2.61 Å, where Y had 2 N at 2.23 Å and 4 S at 2.79 to 2.84 Å, and lies 0.5 Å off the site, and 2 N atoms have moved 0.8 Å off their sites, and two N have formed a bond of 1.32 Å.", "These energies put the crystal 20 meV per atom above its competing phases of other formulas, which is within the functional's error, so it is taken as level with them, which narrows the chemical potentials' range or fixes them.", "At a charge of 0 the defect can capture an electron from the conduction-band bottom, which frees 1.37 eV. The atoms then move, by 2.1 amu^½ Å in mass-weighted distance, and give 0.64 eV to phonons, so the emission peaks at 0.73 eV. Of that relaxation, 0.15 eV is the correction for the cell's size, mostly for the ions' polarisation beyond it. The motion and its forces are only those within the cell. By the forces that set off that motion, the phonons' mean energy is 45 meV, and so the Huang–Rhys factor is 14. That makes the band 0.40 eV wide at half its height in the cold, and 0.48 eV at 300 K. The two states' parabolas cross 0.21 eV up, which is the classical barrier to capture without light. Any error in HSE06's gap passes into these energies. This capture is at the level (0/−1), 0.76 eV above the valence-band top and 1.37 eV below the conduction-band bottom. That isn't among the levels above, since the state at a charge of 0 misses being stable by 0.21 eV where it comes nearest. In that state, with one unpaired electron and 73% of the atoms' spin on two N, it has 2 N at 2.13 Å and 4 S at 2.74 to 2.84 Å, where Y had 2 N at 2.23 Å and 4 S at 2.79 to 2.84 Å. Stiff modes rule the phonons' mean energy, so the Huang–Rhys factor is a lower bound. In our tests in GaN, this method's emission peaks were 0.15 to 0.9 eV too low.", "The spin isn't settled, since with no unpaired electrons the charge of +3 lies only about 0.15 eV higher than with two.", "At a charge of +3 the last hole lies on the host, is repelled by the defect, and is bound by less than the valence-band top moves from r²SCAN to HSE06, so that charge isn't counted. Whether a charge more positive than +2 is stable isn't known, since that turns on an energy that this method can't give.", "These numbers aren't settled, and are only for information. With the Fermi level at the valence-band top, the formation energy came out at −0.40 eV at a charge of +3. Counted from the valence-band top, the runs put the level (+3/+2) at 0.47 eV.", "The remaining notes are on the crystal's structure and ground state.", "The crystal lies 42 meV per atom above another structure of this formula, one from the Materials Project in space group C2/m."]}, "run_times": {"this_property": ["Our DFT code, r²SCAN single point (18 atoms, 24 k-points): 20 s on 4 vCPUs (Intel Xeon).", "Our DFT code, HSE06 single point with band energies (18 atoms, 40 k-points, bands at 3 k-points): 3.3 min on 16 vCPUs (Intel Xeon).", "Our DFT code, r²SCAN single point with band energies (18 atoms, 64 k-points, bands at 4 k-points): 29 s on 4 vCPUs (Intel Xeon).", "Our DFT code, r²SCAN DFPT Γ-point phonons, permittivity and Born charges with their ground state (18 atoms, 40 k-points, further k-points of its own for the field's response): 53 s on 16 vCPUs (Intel Xeon).", "pydefect, finite-size charge corrections, 32 runs: 2 to 3 s each on 4 vCPUs (AMD EPYC), summing to 76 s.", "Its runs, timed or not, include those on the perfect crystal, and any on an element, but not those behind its hull of competing phases."]}}